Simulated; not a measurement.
{"step": "AlH(CH3)2* → AlH(CH3)* + CH3*", "covered_by": "N(CH3)2*, 5 in the cell, or 3.6 a nm²", "face": "Al₃Ti(110)", "about": "Part of a network of reactions for the thermal atomic layer deposition of Al3Ti on itself. The slab was cut from the crystal at rev-vdW-DF2's lattice (a = 3.833, c = 8.610 Å), and is 8.1 Å thick, with its lowest 57% of atoms held and Al outermost. In rev-vdW-DF2 it had the lowest surface energy of 23 endings of 9 low-index faces that aren't polar, each in its smallest cell, at chemical potentials midway between those of the film's equilibria with its two neighbouring solids. In rev-vdW-DF2's tests of this slab with Cl, CO and an adatom, a finer k-mesh than the energies' moved an energy of adsorption by up to 0.03 eV (1.9%), a wider cell (where the site was the same) by 0.007 eV (0.5%), and more held layers by 0.07 eV (4.5%), where the percentages are of those energies' mean size.", "method": "Plane-wave PAW DFT in our DFT code. rev-vdW-DF2 made the structures and vibrations, from starts that learned potentials proposed, and r²SCAN+rVV10, optB88-vdW and RPBE are single points on those structures. optB88-vdW is close kin to rev-vdW-DF2, so their agreement shows little. RPBE has no dispersion, so it binds large fragments too weakly, to the slab and to each other. A star marks what is adsorbed. Energies are electronic, with no zero-point energy unless they say so. PET-MAD ran with D3 dispersion. The slab is Al66Ti18, with its lowest 48 atoms held, in a cell of 1.40 nm² by 25 Å, with a dipole correction. Its k-mesh is 2×2 shifted for structures and 3×3 shifted for energies, which are extrapolated from a Gaussian smearing of 0.2 eV. Each energy had a search for lower electronic states. rev-vdW-DF2's also tested for a magnet, and the other methods have spin only where it found one. In a bond or a structure the slab's atoms are marked (s) and the layer's (l), and z is from the slab's highest atom under the layer alone. Atoms count as bonded within 1.22 times the sum of their covalent radii plus 0.1 Å, and hollows of different stacking aren't told apart. Wavenumbers are with the slab held still, so by the reduced mass the stretch of a bond to one of its atoms is too low, by up to about half where that atom is much the lighter. The layer is held still too, so the stretch of a heavy atom's bond to one of its light atoms can be several times too low. The layer's copies are spectators, and whatever the equation names is added to them. Every structure has that same count, which stay whole on the slab but are arranged anew, and its energy is taken against the layer alone, as its own search arranged it, which needn't be the lowest way. What is added can squeeze the spectators into the rest of a small cell, which can cost more than on a wide face at this coverage. Only a metal atom that is added, bare or in a complex, may bond to spectators, and not if one of its ligands is their like. Any other bond to one counts as another species, and so as another step. Whether such a layer would form, or last at a process's temperature, isn't tested here. Each reactant and product is at its lowest found, in a cell of its own with the whole layer. But AlH(CH3)2* was sought by landing the free molecule, so a lower form may lie behind a barrier. A path may pass through such a form, and the values still count from the given one.", "the_layer_alone_in_rev-vdW-DF2": {"copies_by_their_bonds": {"N to 2 Al": 5}}, "search": "The learned potential PET-MAD began 18 scans and 40 guesses with the bonds half made, tried tops in 80 further arrangements of the spectators, and refined the lowest. DFT tried 2 of its lowest paths, and a lower one may exist. Moves between sites, of the spectators too, are taken to be faster than the step.", "known_errors": ["Against 15 barriers of small molecules on Ru, Rh, Ir and NiAl, derived from measurements (three are those of functionals that match molecular beams, one of them RPBE), the mean absolute error was 0.41 eV (46% of the mean size) in rev-vdW-DF2, 0.50 (55%) in r²SCAN+rVV10, 0.35 (39%) in optB88-vdW and 0.16 (18%) in RPBE. On average rev-vdW-DF2 put the 7 from the gas 0.56 eV (77%) too low, the 5 splittings on the surface 0.29 eV (31%) too low and the 3 recombinations 0.28 eV (22%) too high. In rev-vdW-DF2, 29 differences between them of over 0.2 eV (0.87 on average) were 58% off, and 86% had the right sign. So rev-vdW-DF2 missed our pass mark (0.2 eV and 25%, with differences under 50% off and 85% right in sign). RPBE met it. Trends between faces are barely tested. No measured case had a halogen, a precursor or a large ligand, or was on Mo or a silicide.", "In all 26 whole reactions that were checked against tabulated enthalpies (of metal halides, carbonyls and RuO₄), all four methods put the way from the gaseous precursor to the film too far uphill, by a mean 1.6 to 1.9 eV a molecule (47% to 57% of the mean size). Their spread doesn't show this error, and how it's shared among the steps is unknown.", "That check is of clean faces. Among spectators only two values were checked, water's binding among O on Ru and CO's barrier to burning among O on Rh (with 0.44 of a layer, against the measured 0.5), and the mean absolute error was 0.18 eV (20% of the mean size) in rev-vdW-DF2, 0.33 (37%) in r²SCAN+rVV10, 0.18 (21%) in optB88-vdW and 0.27 (30%) in RPBE. These are too few for a pass.", "A lower arrangement may exist. A fragment that is no step's reactant has seldom had such a start.", "Of 161 random states and tops on covered faces, a search twice as long from another seed found one lower by over 0.1 eV for 29 (18%), by 1.12 eV at most, and only a higher one for 25. It found one for 1 of the 2 that had none.", "In 14 random cases with no spin in the narrower cells, VASP's r²SCAN+rVV10 gave the saddles' heights over their two ends within 0.008 eV of this program's on average (1.0% of their mean size), and 0.04 eV at worst."], "outcome": "The top is a saddle that was converged on DFT's forces, with a negative curvature along its mode. DFT relaxations from its two sides gave the structures before and after it. Those could stop at 0.05 eV/Å, so either may be a shelf and no true minimum.", "top_above_the_reactants_eV": {"covered": {"rev-vdW-DF2": 0.06, "r²SCAN+rVV10": -0.02, "optB88-vdW": 0.15, "RPBE": 0.09, "range": "0.17 eV, of values near zero (0.17 eV without RPBE)"}, "clean": {"rev-vdW-DF2": 0.0, "r²SCAN+rVV10": 0.0, "optB88-vdW": 0.0, "RPBE": 0.0}}, "top_above_the_free_molecule_eV": {"covered": {"rev-vdW-DF2": -1.09, "r²SCAN+rVV10": -1.29, "optB88-vdW": -1.1, "RPBE": 0.09, "range": "1.38 eV, 155% of their mean size (0.20 eV without RPBE)", "signs": "differ, but only by RPBE's"}, "clean": {"rev-vdW-DF2": -1.48, "r²SCAN+rVV10": -1.71, "optB88-vdW": -1.43, "RPBE": -0.81}}, "top_above_the_products_eV": {"covered": {"rev-vdW-DF2": 0.52, "r²SCAN+rVV10": 0.51, "optB88-vdW": 0.53, "RPBE": 0.59, "range": "0.08 eV, 15% of their mean size (0.02 eV without RPBE)"}, "clean": {"rev-vdW-DF2": -0.04, "r²SCAN+rVV10": -0.12, "optB88-vdW": -0.02, "RPBE": 0.09}}, "reaction_energy_eV": {"covered": {"rev-vdW-DF2": -0.46, "r²SCAN+rVV10": -0.53, "optB88-vdW": -0.38, "RPBE": -0.51, "range": "0.15 eV, 32% of their mean size (0.15 eV without RPBE)", "signs": "agree"}, "clean": {"rev-vdW-DF2": 0.04, "r²SCAN+rVV10": 0.12, "optB88-vdW": 0.02, "RPBE": -0.09}}, "rise_of_the_top_from_the_clean_face_eV": {"rev-vdW-DF2": 0.39, "r²SCAN+rVV10": 0.41, "optB88-vdW": 0.33, "RPBE": 0.9, "range": "0.57 eV, 112% of their mean size (0.08 eV without RPBE)", "signs": "agree"}, "rates": {"about": "By transition-state theory, at kT/h over the highest in free energy of the top and the two sides, with no tunnelling, diffusion or count of equivalent paths. Where two fragments meet, a constant is per site, and is to be multiplied by both coverages. The adsorbate's atoms vibrate harmonically on a rigid slab, with imaginary modes and those under 50 cm⁻¹ raised to that, which understates the entropy of what is loosely bound. They leave out the layer's own vibrations and the entropy of its arrangements.", "°C": [200, 300, 400], "forward": {"rev-vdW-DF2_zero_point_change_to_the_top_eV": -0.01, "rev-vdW-DF2_prefactor_over_the_top_at_300_°C_per_s": "1.1e+12", "log10_rate_constant_per_s": {"rev-vdW-DF2": [11.6, 11.7, 11.7], "r²SCAN+rVV10": [12.4, 12.3, 12.3], "optB88-vdW": [10.6, 10.9, 11.0], "RPBE": [11.3, 11.4, 11.5], "range": [1.8, 1.4, 1.3], "range_without_RPBE": [1.8, 1.4, 1.3]}}, "backward": {"rev-vdW-DF2_zero_point_change_to_the_top_eV": -0.01, "rev-vdW-DF2_prefactor_over_the_top_at_300_°C_per_s": "9.7e+11", "log10_rate_constant_per_s": {"rev-vdW-DF2": [6.6, 7.5, 8.2], "r²SCAN+rVV10": [6.7, 7.6, 8.2], "optB88-vdW": [6.5, 7.5, 8.1], "RPBE": [5.8, 6.9, 7.6], "range": [0.9, 0.7, 0.6], "range_without_RPBE": [0.2, 0.1, 0.1]}}, "from_the_gas": {"about": "Of an ideal gas that is trapped at every collision, and then either leaves or takes this step, on 15 sites a nm². It assumes a free way to where the path begins, which may be a ready hole in the layer, so the real chance may be orders of magnitude lower.", "collisions_per_site_and_s_at_10_Pa": [11000.0, 9600.0, 8900.0], "log10_chance_per_collision_if_the_way_in_is_free": {"rev-vdW-DF2": [0.0, 0.0, 0.0], "r²SCAN+rVV10": [0.0, 0.0, 0.0], "optB88-vdW": [0.0, 0.0, 0.0], "RPBE": [-8.1, -7.8, -7.6], "range": [8.1, 7.8, 7.6], "range_without_RPBE": [0.0, 0.0, 0.0]}}}, "in_rev-vdW-DF2": {"apart": {"AlH(CH3)2*": "Al to 1 Al and 1 Ti; H to 1 Al and 1 Ti; Al to a spectator's N", "AlH(CH3)*": "Al to 2 Al and 1 Ti; H to 1 Ti; Al to a spectator's N", "CH3*": "C to 1 Al"}, "along_the_path": {"before": {"eV_against_the_top_on_the_structures_mesh": -0.08, "parting_Al1–C2_Å": 2.01, "bonded": "Al to 2 Al and 1 Ti; H to 1 Ti; Al to a spectator's N"}, "top": {"eV_against_the_top_on_the_structures_mesh": 0.0, "parting_Al1–C2_Å": 2.11, "bonded": "Al to 4 Al and 1 Ti; C to 1 Al; H to 2 Al and 1 Ti; Al to a spectator's N"}, "after": {"eV_against_the_top_on_the_structures_mesh": -0.28, "parting_Al1–C2_Å": 3.41, "bonded": "Al to 3 Al and 1 Ti; C to 1 Al; H to 1 Ti; Al to a spectator's N"}}, "at_the_top": {"bonds_to_the_slab_Å": {"Al1–Ti(s)": [2.89], "Al1–Al(s)": [2.92, 3.02, 3.08, 3.15], "C2–Al(s)": [2.49], "H10–Ti(s)": [1.84], "H10–Al(s)": [2.0, 2.0]}, "own_bonds_Å": {"Al1–C2": 2.11, "Al1–C6": 1.99, "Al1–H10": 1.99}, "bader_charge_e": -0.63, "bader_charges_e": {"Al1": 1.95, "C2": -0.78, "C6": -0.68}, "work_function_eV": {"the_layer_alone": 3.06, "with_it": 3.35}, "wavenumbers_cm-1": "59 129 150 161 203 222 264 281 299 421 490 514 564 604 647 671 684 1166 1195 1381 1392 1394 1399 1420 2874 2904 2930 2976 2990 3005", "to_the_nearest_spectators_Å": ["Al1–N(l) 2.03", "H8–H(l) 2.22", "H3–H(l) 2.29"], "structure_Å": "Al1 0.00 0.00 1.53; C2 0.99 -1.64 2.42; H3 0.14 -2.21 2.84; H4 1.77 -2.39 2.18; H5 1.45 -1.09 3.26; C6 -1.57 0.19 2.74; H7 -2.41 -0.45 2.42; H8 -1.95 1.22 2.76; H9 -1.31 -0.08 3.78; H10 1.25 -0.09 -0.01; Ti(s) 0.01 0.08 -1.35; Al(s) 1.36 2.28 0.10; Al(s) -1.40 -2.09 -0.26; Al(s) -1.37 2.24 -0.20; Al(s) 1.33 -2.09 -0.01; Al(s) 2.77 0.18 -1.29; N(l) 1.16 1.60 2.00; H(l) -4.16 1.03 2.67; H(l) -0.06 -4.18 1.69"}}, "notes": ["AlH(CH3)2* is bound differently on the clean face (Al to 2 Al and 1 Ti; C to 1 Al; H to 1 Al), so the two faces' values are of unlike states.", "The clean face's top is no saddle.", "Where a top lies below the reactants or the products, the barrier is only the rise to the higher of those."], "doubts": ["The barrier to getting through the layer from the gas has no estimate here, and may be what limits this step.", "Some of these results are doubtful; see the notes after them."], "notes_on_the_results": {"doubts": ["In rev-vdW-DF2 2 of 6 starts of AlH(CH3)2* didn't stay as they were. The lowest of those became AlH(CH3)* + CH3*, 0.19 eV above the given state, which may be short-lived.", "On PET-MAD 6 of 56 starts of AlH(CH3)2* broke up, so it may split where it reaches the slab, as most of those starts put it in a ready hole in the layer. Its state is only the lowest that stayed whole.", "In rev-vdW-DF2 2 of 6 starts of AlH(CH3)2* on the clean face didn't stay as they were. The lowest of those became AlH(CH3)* + CH3*, 0.03 eV below the given state, which may be short-lived.", "On a rigid slab the saddle has no imaginary mode, so its lowest one is left out of the rates."]}, "run_times": ["a search for a fragment's layers with the learned potential PET-MAD (174 atoms): 5,195 s on 16 vCPUs (AMD EPYC).", "anneals by molecular dynamics, and relaxations with a learned potential, and not DFT (129 atoms): 114 s on one shared H100.", "relaxations with a learned potential, and not DFT (129 atoms): 2 s on one shared H100.", "rev-vdW-DF2 relaxation of a slab in our DFT code, 5 runs (129 atoms): 82 to 449 s each on 16 vCPUs (AMD EPYC, Intel Xeon).", "rev-vdW-DF2 single point on a slab in our DFT code, with a search for lower electronic states, 3 runs (129 to 139 atoms): 26 to 311 s each on 16 vCPUs (AMD EPYC).", "a search for a fragment's poses with the learned potential PET-MAD (94 atoms): 1,845 s on 16 vCPUs (Intel Xeon).", "a search for a step's saddles with the learned potential PET-MAD, 2 runs (94 to 139 atoms): 963 to 2,241 s each on 16 vCPUs (AMD EPYC).", "a search for a fragment's poses among spectators with the learned potential PET-MAD (139 atoms): 1,681 s on 16 vCPUs (Intel Xeon).", "rev-vdW-DF2 search for a saddle and its ends in our DFT code, with the learned potential PET-MAD choosing the steps (139 atoms): 923 s on 16 vCPUs (Intel Xeon).", "r²SCAN+rVV10 single point on a slab in our DFT code, with a search for lower electronic states, 2 runs (129 to 139 atoms): 175 to 182 s each on 16 vCPUs (AMD EPYC).", "optB88-vdW single point on a slab in our DFT code, with a search for lower electronic states, 2 runs (129 to 139 atoms): 73 to 90 s each on 16 vCPUs (AMD EPYC, Intel Xeon).", "RPBE single point on a slab in our DFT code, with a search for lower electronic states, 2 runs (129 to 139 atoms): 30 to 43 s each on 16 vCPUs (AMD EPYC).", "rev-vdW-DF2 force constants of an adsorbate by finite differences in our DFT code, 2 runs (139 atoms): 435 to 475 s each on 16 vCPUs (AMD EPYC)."]}